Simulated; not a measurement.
{"formula": "Hf3C2N", "space_group": "Immm", "property": "surface energy and work function", "of": {"face": "(0 1 1)", "terminations": ["Hf, with C at 0.69 Å, Hf at 1.38 Å and C at 2.07 Å beneath it as cut", "N, with Hf at 0.70 Å beneath it as cut"]}, "method": {"name": "r²SCAN on a slab", "program": "dft", "known_error": "In our r²SCAN tests, work functions were 0.2 eV too low on average and up to 0.7 (37 faces of 16 crystals), and five elements' mean surface energies within 21% of measurement; compounds' are untested."}, "notes": ["The surface stress is rough: in our test on one face of a metal, it went from 0.8 to 1.9 N/m with the mesh and the thickness.", "The cut breaks 39.8 Hf–Hf (3.24 to 3.29 Å), 17.1 Hf–N (2.30 to 2.32 Å) and 11.4 Hf–C (2.30 Å) bonds per nm², for the two new faces together.", "The slab's two sides differ, so its energy and stress are their means, and any pair of numbers is in the order of the terminations.", "The slab is bare and stoichiometric. A learned potential (PET-OMat) chose its cut and starting positions, from which r²SCAN relaxed it, with its middle held. A reconstruction may have been missed, and no other thickness was tried.", "The values leave out spin–orbit coupling."], "structure": {"cell": {"a": 3.257, "b": 4.599, "c": 9.773}, "sites": [["Hf", "2a", 0, 0, 0], ["Hf", "4i", 0, 0, 0.3316], ["C", "4j", 0.5, 0, 0.167], ["N", "2d", 0.5, 0, 0.5]], "relaxed_in": "r²SCAN", "starting_structure": "a calculated one from the Alexandria database", "slab": {"atoms": 24, "thickness_A": 16.6, "surface_cell": {"a": 3.26, "b": 5.64, "gamma": 73.2}}}, "values": {"mean_surface_energy_J_per_m2": 3.04, "work_function_eV": [3.39, 4.69], "mean_tensile_surface_stress_averaged_over_directions_N_per_m": -0.1, "outer_atoms_move_out_from_slab_middle_A": [{"Hf": -0.13}, {"N": -0.29}]}, "ground_state": {"method": "r²SCAN", "program": "dft", "energy_above_hull_meV_per_atom": 0, "magnetic_order": "none"}, "notes_on_the_results": {"notes": ["Another cut of this face gives 2.75 J/m²."]}, "run_times": {"this_property": ["The learned potential PET-OMat, first guess at the structure, which DFT may not use (6 atoms): 7 s on 4 vCPUs (AMD EPYC).", "The learned potential PET-OMat, screening and relaxations of candidate slabs, 3 runs (at most 112 atoms): from 35 s (1 face) to 1.9 min (14 faces) on 16 vCPUs (AMD EPYC), summing to 3.3 min.", "r²SCAN relaxation in a fixed cell, 4 runs (cell with vacuum): from 30 s (36 atoms, 48 k-points, 5 steps) to 2.6 min (24 atoms, 84 k-points, 6 steps) on 16 vCPUs, summing to 6.1 min.", "r²SCAN single point, 7 runs: from 44 s (6 atoms, 2,958 k-points) to 3.7 min (48 atoms, 90 k-points, cell with vacuum) on 16 vCPUs, summing to 11 min.", "r²SCAN single point (6 atoms, 2,720 k-points): 92 s on 4 vCPUs (Intel Xeon).", "Together these used 5.6 vCPU-hours.", "These runs were for 4 cuts of its faces together."]}}